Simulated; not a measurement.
{"formula": "Zn5Te4S", "space_group": "Imm2", "property": "lattice thermal conductivity", "of": {"temperature_K": 600}, "method": {"name": "the phonons' Boltzmann equation with three-phonon, four-phonon and isotope scattering, and wave-like tunnelling between branches, on forces from r²SCAN+rVV10", "program": "The DFT code, phono3py 4.13 and FourPhonon 1.3, with our own scripts for the force constants", "known_error": "In our tests near 300 K, some in PBEsol, crystals that were too anharmonic for this method or had imaginary modes came out at 0.3 to 4 times the measured value."}, "notes": ["Te and S are ordered here on sites with like surroundings, over which a real sample may mix them at random. The conductivity is the ordered model's. Scattering by disorder is left out, so the disordered alloy's may be several times lower, above all where it mixes unlike masses.", "An element's sites are numbered in the order in which the structure lists them.", "Wavevectors q are in the reciprocal axes of the conventional cell. After ≡ comes the shortest equivalent one.", "The values leave out spin–orbit coupling.", "The remaining notes are on the crystal's structure and ground state.", "The gap in r²SCAN+rVV10 is typically 20 to 30% too narrow, by our tests.", "With spin–orbit coupling a gap in r²SCAN+rVV10 is usually too narrow, so it needn't be nearer the real one than the gap without."], "caution": "Some of these results are doubtful; see the notes after them.", "structure": {"cell": {"a": 4.204, "b": 21.059, "c": 5.909}, "sites": [["Zn", "2a", 0, 0, 0], ["Zn", "4d", 0, 0.2007, 0.0522], ["Zn", "4d", 0, 0.4113, 0.0535], ["Te", "4d", 0, 0.0953, 0.2894], ["Te", "4d", 0, 0.3048, 0.2916], ["S", "2b", 0, 0.5, 0.2928]], "relaxed_in": "r²SCAN+rVV10", "starting_structure": "a calculated one, made by putting other elements into a structure from the Materials Project or the Crystallography Open Database and relaxing it with the learned potential PET-OMat"}, "values": {"conductivity_W_per_m_K": null}, "ground_state": {"method": "r²SCAN+rVV10", "program": "dft", "energy_above_hull_meV_per_atom": 30, "magnetic_order": "none"}, "notes_on_the_results": {"notes": ["The conductivity isn't settled, since in displacements as large as thermal motion's at 600 K the cubic forces are 30.5% of the harmonic ones, and we trust force constants of the lattice at rest only up to 30%. Its phonons' widths are on average 3.4% of their frequencies. The fitted force constants give no imaginary phonon.", "The solution itself came to 3.98 W/(m K), as a mean over directions. That and the figures below may be far off, and count as no values. In our tests, crystals that were too anharmonic mostly came out at 0.4 to 0.9 times their measured conductivities, but CuI at 4 times. The force constants were fitted to the forces in 142 randomly displaced supercells, with Born charges found by perturbation theory with r²SCAN.", "By direction, the solution came to 4.41 W/(m K) along a, 3.55 along b and 3.98 along c.", "The heat capacity is 1.56 MJ/(m³ K). In displacements as large as classical thermal motion's, the cubic forces are 30% of the harmonic ones. The strongest bonds set that figure, which says little of a loosely held atom. Over all the modes, most of which carry little heat, the phonons' widths are on average 3.4% of their frequencies, and would be 1.9% without four-phonon scattering. Four-phonon collisions make 25% of the scattering of those that carry the heat.", "Half of the heat is carried by phonons below 32 cm⁻¹, and nine tenths below 67, in a spectrum that reaches 313 and whose widest gap runs from 259 to 278. Half is carried by free paths of over 85 nm, in modes that hold 0.75% of the heat capacity. Half is carried by phonons that are faster than 2.0 km/s, and half by those that live longer than 39 ps. These medians follow whichever modes still carry the heat, so more scattering can raise them.", "By frequency, 20% of the heat is carried below 20 cm⁻¹, and from there, in steps of 10 cm⁻¹, the shares are 23, 22, 15, 7, 4, 2, 1 and 2%, with 4% above 100. By branch, counted from the lowest at each wavevector, the first 6 carry 31, 24, 23, 5, 3 and 2%, and the other 24 together 12%.", "These are the 8 modes with the largest shares of the heat on this mesh of 990 wavevectors, each with its number of equivalent wavevectors, its frequency, speed and lifetime, and their joint share: branch 3 at q = (1/15, 1/3, 0), ×4, 28 cm⁻¹, 3.7 km/s, 82 ps, 3.0%; branch 3 at q = (0, 0, 1/11), ×2, 19 cm⁻¹, 3.7 km/s, 140 ps, 2.8%; branch 3 at q = (1/15, 1/3, 1/11), ×8, 36 cm⁻¹, 3.7 km/s, 39 ps, 2.5%; branch 3 at q = (1/15, 0, 0), ×2, 22 cm⁻¹, 4.1 km/s, 93 ps, 2.4%; branch 1 at q = (1/15, 1/3, 1/11), ×8, 16 cm⁻¹, 1.9 km/s, 120 ps, 2.1%; branch 3 at q = (0, 1/3, 0), ×2, 22 cm⁻¹, 4.1 km/s, 77 ps, 2.1%; branch 3 at q = (0, 1/3, 1/11), ×4, 32 cm⁻¹, 4.3 km/s, 40 ps, 1.9%; branch 3 at q = (1/15, 0, 1/11), ×4, 32 cm⁻¹, 4.1 km/s, 35 ps, 1.6%. The modes nearest Γ also stand for the longer waves that the mesh misses, so their shares, and those of the lowest frequencies, depend on the mesh. The four-phonon rates are sampled at random, so the lifetime and share of a mode that is scattered mostly that way can be far off.", "It would be 38% higher without four-phonon scattering, 1% higher with one isotope of each element, and the same by relaxation times, which treat every collision as resisting the flow. Tunnelling between modes gives 4% of it, or 0.15 W/(m K), which is left out of the shares of the heat above. Our own correction for the longest sound waves, which phono3py's mesh samples poorly, gives 12% of the conductivity. In grains of 100 nm, whose walls scatter every phonon, it is 2.24 W/(m K), or 56% as much. Of the heat in those grains, tunnelling aside, half is carried below 43 cm⁻¹ and nine tenths below 89, and the lowest three branches carry 64%. With the bulk crystal's tunnelling, the conductivity within such a grain is 2.65 W/(m K) along a, 1.93 along b and 2.16 along c. Tunnelling isn't calculated again for the mean values without four-phonon scattering, with one isotope of each element and in grains, but is held at 0.15 W/(m K).", "By the fitted force constants, the lowest optical mode at Γ is 44 cm⁻¹, moving the atoms mostly along a, with 63% of its kinetic energy on Te (39% on Te1 and 25% on Te2) and 37% on Zn (21% on Zn3 and 15% on Zn2); and the lowest mode of the waves that double the cell, at the zone-boundary point q = (0, 0, 1) ≡ (0, 1, 0), is 25 cm⁻¹, moving the atoms mostly along a, with 66% of its kinetic energy on Te (48% on Te2 and 18% on Te1) and 34% on Zn (26% on Zn2). Under 40 cm⁻¹ the fit can be off by tens of cm⁻¹, and can hide a weak instability.", "A separate calculation of its harmonic spectrum, by frozen waves, found no imaginary mode at its own wavevectors."]}, "run_times": {"this_property": ["Drawing of randomly displaced supercells: 1 s on 4 vCPUs (AMD EPYC).", "r²SCAN+rVV10 single point, 146 runs: from 7 s (30 atoms, 12 k-points) to 38 s (50 atoms, 16 k-points) on 16 vCPUs, summing to 35 min.", "r²SCAN DFPT permittivity and Born charges with their ground state (10 atoms, 96 k-points, 432-point k-mesh for the density and further k-points of its own for the field's response): 1.8 min on 16 vCPUs (AMD EPYC).", "phono3py and FourPhonon, phonon Boltzmann transport with three-phonon scattering and randomly sampled four-phonon processes, after a fit of force constants to given forces (10 atoms, 990 three-phonon q-points): 3.8 min on 16 vCPUs (Intel Xeon).", "Together these used 11 vCPU-hours."]}}